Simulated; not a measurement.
{"formula": "BiB3O6", "space_group": "C2", "property": "the electronic permittivity and Born charges in a chosen functional, on the same structure", "method": {"name": "the electrons' response, starting from the crystal as relaxed in r²SCAN", "program": "our DFT code", "settings": {"functional": "r2scan"}, "run_in": "r²SCAN", "as_run": ["Our DFT code calculated the response to a field by perturbation theory in r²SCAN, on the structure from r²SCAN."], "by_quantity": ["birefringence: r²SCAN, on the structure from r²SCAN, of the electrons alone, at long wavelengths; in size", "electronic permittivity: r²SCAN, on the structure from r²SCAN", "refractive index: r²SCAN, on the structure from r²SCAN, of the electrons alone, at long wavelengths"], "in_general": "Perturbation theory in the chosen functional, with no U, gives the electrons' response to a uniform field, with local fields and exchange and correlation. The structure and magnetic order stay the ground state's, so a difference between functionals is the electrons' alone. Against about 20 crystals' measurements, the mean permittivity in PBEsol was typically 10% high, in r²SCAN 4% high and in HSE06 2% off, more at narrow gaps. Our DFT code, or in a repeat VASP, gives the permittivity and the Born charges, and our own scripts impose the crystal's symmetry and the charges' sum rule, and take square roots for the indices."}, "notes": ["Our DFT code calculated the response to a field by perturbation theory in r²SCAN, on the structure from r²SCAN."], "structure": {"cell": {"a": 7.09, "b": 5.077, "c": 6.545, "beta": 105.25}, "sites": [["Bi", "2a", 0, 0, 0], ["B", "2b", 0, 0.7144, 0.5], ["B", "4c", 0.2485, 0.5585, 0.3052], ["O", "4c", 0.0927, 0.8894, 0.6829], ["O", "4c", 0.1477, 0.5486, 0.4519], ["O", "4c", 0.2084, 0.7034, 0.1227]], "relaxed_in": "r²SCAN", "starting_structure": "a measured one from the Crystallography Open Database"}, "values": {"electronic_permittivity_in_r²SCAN": 3.31, "refractive_index_in_r²SCAN": 1.82, "birefringence_in_r²SCAN": 0.166}, "notes_on_the_results": {"notes": ["Electronic permittivity ε∞, with the ions held: 3.09 along b, and from 3.15 to 3.70 in the plane of a and c, with a mean of 3.31. Well below the gap and above the vibrations, the mean gives a refractive index of 1.820, and the birefringence is 0.166.", "Born charges in e, as means over directions: Bi +4.10 (principal values +3.46, +3.59 and +5.25), B1 +2.85 (principal values +2.60, +2.75 and +3.19), B2 +2.22 (principal values +0.92, +2.73 and +3.02), O1 −2.01 (principal values −2.89, −2.32 and −0.83), O2 −1.75 (principal values −2.99, −1.34 and −0.92), O3 −1.93 (principal values −3.24, −1.84 and −0.73)."]}, "run_times": {"this_calculation": ["Our DFT code, r²SCAN single point (10 atoms, 96 k-points): 6 s on 4 vCPUs (Intel Xeon).", "Our DFT code, r²SCAN DFPT permittivity and Born charges with their ground state (10 atoms, 96 k-points, 256-point k-mesh for the field's response in a reduced basis): 32 s on 16 vCPUs (AMD EPYC).", "Together these used 8.9 vCPU-minutes."]}}